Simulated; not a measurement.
{"formula": "(NH4)2HPO4", "space_group": "P2_1/c", "property": "relaxed structure and formation energy", "method": {"name": "r²SCAN+rVV10", "program": "dft", "known_error": "On molecular and organic crystals with hydrogen in our tests, none with a Hubbard U, it put 14 formation energies 0.1 eV per atom below their measured enthalpies, and made volumes 5% too small, on average. Its competing phases and elements may have used any of our builds. Put on one zero, their energies agreed within 0.13 meV per atom in nine of ten, but about one magnetic run in fifty ended in another state."}, "notes": ["The hull is built from a list of measured and predicted phases of these elements, in the same method. Most of those were relaxed by a learned potential and then loosely by DFT, which in a few left the potential's cell as it was.", "The formation energy leaves out zero-point energy, which matters with so much hydrogen, and in our tests those of compounds rich in N–H bonds lay 0.06 to 0.19 eV per atom below their measured enthalpies.", "The cohesive energy is relative to free atoms, and not to free molecules.", "A label such as N1 counts that element's sites, in the structure's order.", "Our list of phases has no other structure of this formula, so none was compared.", "In a crystal of molecules, the gap in r²SCAN+rVV10 was typically 35 to 45% narrower than by G₀W₀ in our tests."], "structure": {"cell": {"a": 10.642, "b": 6.634, "c": 7.791, "beta": 110.05}, "sites": [["N", "4e", 0.0477, 0.1056, 0.2134], ["N", "4e", 0.3768, 0.109, 0.1518], ["H", "4e", 0.0021, 0.1045, 0.3108], ["H", "4e", 0.0246, 0.6553, 0.4066], ["H", "4e", 0.085, -0.0342, 0.1972], ["H", "4e", 0.1236, 0.2133, 0.2483], ["H", "4e", 0.3259, 0.6308, 0.95], ["H", "4e", 0.3216, 0.0999, 0.0128], ["H", "4e", 0.3326, 0.2148, 0.2099], ["H", "4e", 0.3786, -0.0302, 0.2125], ["H", "4e", 0.4735, 0.1549, 0.1665], ["P", "4e", 0.2526, 0.6019, 0.1844], ["O", "4e", 0.1245, 0.7252, 0.1048], ["O", "4e", 0.2324, 0.0904, 0.7795], ["O", "4e", 0.3011, 0.5233, 0.0245], ["O", "4e", 0.3658, 0.7313, 0.3137]], "relaxed_in": "r²SCAN+rVV10", "before_relaxation": {"source": "a measured one from the Crystallography Open Database", "space_group": "P2_1/c", "cell": {"a": 10.768, "b": 6.7, "c": 8.031, "beta": 109.77}, "sites": [["N", "4e", 0.0483, 0.119, 0.2091], ["N", "4e", 0.3783, 0.1143, 0.1403], ["H", "4e", 0.004, 0.121, 0.289], ["H", "4e", 0.013, 0.66, 0.398], ["H", "4e", 0.082, 0, 0.197], ["H", "4e", 0.108, 0.205, 0.235], ["H", "4e", 0.321, 0.624, 0.958], ["H", "4e", 0.33, 0.095, 0.016], ["H", "4e", 0.339, 0.208, 0.187], ["H", "4e", 0.375, 0.002, 0.19], ["H", "4e", 0.457, 0.149, 0.154], ["P", "4e", 0.2509, 0.6089, 0.1813], ["O", "4e", 0.1233, 0.7265, 0.1078], ["O", "4e", 0.2356, 0.0823, 0.775], ["O", "4e", 0.2961, 0.5322, 0.0238], ["O", "4e", 0.3611, 0.7398, 0.302]]}}, "values": {"formation_energy_eV_per_atom": -1.097, "energy_above_hull_meV_per_atom": 0, "cohesive_energy_eV_per_atom": 3.94, "band_gap_eV": 5.53, "gap_is_direct": true, "least_direct_gap_eV": 5.53, "density_g_per_cm3": 1.7, "volume_Å3_per_atom": 8.07, "magnetic_order": "none", "dimensions_of_bonding": 0, "is_polar": false, "nearest_neighbours_Å": {"H–O": 1.01, "N–H": 1.03, "P–O": 1.53}, "neighbours": {"N1 and N2": "4 H at 1.03 to 1.04 Å", "H1, H3, H7 and H8": "1 N at 1.03 to 1.04 Å, facing 1 O at 1.79 to 1.87 Å (N–H···O 146 to 175°)", "H2, H4, H6 and H9": "1 N at 1.04 Å, facing 1 O at 1.70 to 1.74 Å (N–H···O 169 to 179°)", "H5": "1 O at 1.01 Å, facing 1 O at 1.57 Å (O–H···O 171°)", "P": "4 O (2 at 1.53, 1 at 1.54 and 1 at 1.59 Å)", "O1, O2 and O4": "1 P at 1.53 to 1.54 Å", "O3": "1 H at 1.01 Å and 1 P at 1.59 Å"}, "lowest_mixture_of_other_formulas": [{"formula": "(NH4)7(HPO4)2(PO4)", "space_group": "P2_1", "share_of_atoms": 0.812, "formation_energy_eV_per_atom": -1.047, "structure_is_from": "the Materials Project"}, {"formula": "NH4H2PO4", "space_group": "Fdd2", "share_of_atoms": 0.188, "formation_energy_eV_per_atom": -1.296, "structure_is_from": "the Materials Project"}], "energy_above_that_mixture_meV_per_atom": -4}, "measured": ["Measured at an unlisted temperature: a = 10.768 Å, b = 6.700 Å, c = 8.031 Å and β = 109.77° (Khan et al., Acta Crystallographica B, 1972; COD 9011121). The relaxed volume is 5.2% smaller. In the measured cell, the relaxed fractional coordinates put every atom but H within 0.11 Å of its measured place, and every H within 0.28 Å. A measured place of H is often rough, above all where it was found with X-rays, which hardly see H and put it too near the atom that it is bonded to.", "Measured: density 1.619 g/cm³ (monoclinic).", "Measured: density 1.6 g/cm³ (298 K).", "Measured: density 1619 kg/m³ (293 K).", "Measured: formation enthalpy -376.12 kcal/mol (298 K).", "Measured: formation enthalpy -1566.9 kJ/mol (298 K).", "Measured: volume 8.52 Å³/atom (diffraction)."], "notes_on_the_results": {"notes": ["DFT reaches this structure both by itself and after a learned potential has taken the relaxation's first steps. No distortion of lower symmetry was looked for, except any that an order of spins or orbitals brings, so the crystal may be unstable against one.", "Its volume ends 5% smaller than in the measured structure from which it began. The calculation leaves out thermal and zero-point expansion.", "The strongest bonds, judged by their lengths, form separate HPO₄ and NH₄ groups, and the shortest contact between those is H–O at 1.57 Å. That joins two of one kind of part, and not parts of different kinds. Between atoms other than H it is O–O at 2.57 Å.", "The formation energy is relative to N₂ molecules, H₂ molecules, black P (measured enthalpies usually start from red P or else from white P, which lies higher) and O₂ molecules.", "The relaxed crystal is itself among the listed phases, one from the Materials Project, and the Materials Project or the COD lists a sample in its space group.", "No moments survive from a start with parallel spins.", "The band gap is direct, at Γ."]}, "run_times": {"relaxation_and_ground_state": ["The learned potential PET-MAD, first guess at the structure, which DFT may not use (64 atoms): 37 s on 4 vCPUs (Intel Xeon).", "r²SCAN+rVV10 single point, 2 runs (64 atoms, 18 k-points, spin-polarised): 7 to 11 s each on 16 vCPUs (AMD EPYC).", "r²SCAN+rVV10 relaxation, 3 runs (64 atoms): from 14 s (72 k-points, 2 steps) to 20 s (18 k-points, 10 steps) on 16 vCPUs (AMD EPYC), summing to 50 s.", "r²SCAN+rVV10 single point with band energies, 2 runs (64 atoms, 24 k-points): 8 s (bands at 5 k-points) and 18 s (bands at 55 k-points) on 16 vCPUs (AMD EPYC).", "Together these used 28 vCPU-minutes."]}}